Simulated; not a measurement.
{"formula": "Ta3Cr8Ga", "space_group": "P3m1", "property": "orbital make-up of the electronic states", "method": {"name": "r²SCAN, with Löwdin's projections of the states", "program": "our DFT code", "known_error": "In our tests on 61 crystals, our DFT code and VASP agreed within 0.05 eV on a centre and 1 point on a share nine times in ten, but another choice of orbitals often changes a share by 10 to 60% of itself, and typically moves a centre by 0.1 eV, or by 0.3 for an early metal's d and 0.7 for a metal's p."}, "notes": ["Our DFT code projects the states on free atoms' orbitals, made orthogonal by Löwdin's method, and our own script averages over energy, so counts and shares are approximate.", "A shell's centre is the mean energy of the middle 80% of its filled states, over all its element's atoms, and its marks are the means around their 10% and 90% points. Its count includes its share of the bonds, so a formally empty shell has one too.", "Energies are from the Fermi level, and states are counted down to −17 eV. A shell may have gaps between its marks, so its centre is a mean and needn't be a level. Weight in a distant band can pull a mark far out, and the centre too.", "Densities of states are of both spins, and are converged to about 5%, except beside narrow peaks and in dips. Those at the Fermi level are averaged over about 0.1 eV, so beside a steep edge they take in its tail.", "The rest of the states lies in shells that aren't named, such as most elements' outer s, or in no orbital, as between the atoms. Most metals' empty p shells aren't projected on, so their neighbours' counts and shares take in part of that weight.", "These states are calculated without spin–orbit coupling, which would split Ta 5d.", "The remaining notes are on the crystal's structure and ground state.", "r²SCAN puts the magnetic metals Cr, Fe and Co too low in energy beside many of their compounds, so one that has been made can seem unstable, most of all where that element is among its competing phases."], "structure": {"cell": {"a": 4.83, "c": 7.943}, "sites": [["Ta", "1a", 0, 0, 0], ["Ta", "1a", 0, 0, 0.3802], ["Ta", "1b", "1/3", "2/3", 0.5046], ["Cr", "1c", "2/3", "1/3", 0.4421], ["Cr", "1c", "2/3", "1/3", 0.942], ["Cr", "3d", 0.496, 0.504, 0.1899], ["Cr", "3d", 0.8358, 0.1642, 0.6928], ["Ga", "1b", "1/3", "2/3", 0.8768]], "relaxed_in": "r²SCAN", "starting_structure": "a calculated one, made by putting other elements into a structure from the Materials Project or the Crystallography Open Database and relaxing it with the learned potential PET-OMat"}, "values": {"filled_shells": {"Ta 5d": {"electrons_per_atom": 3.9, "centre_eV": -2.32, "lower_mark_eV": -4.3, "upper_mark_eV": -0.7}, "Cr 3d": {"electrons_per_atom": 5.2, "centre_eV": -1.98, "lower_mark_eV": -3.9, "upper_mark_eV": -0.6}, "Ga 4s": {"electrons_per_atom": 1.1, "centre_eV": -7.45, "lower_mark_eV": -8.7, "upper_mark_eV": -3.5}, "Ga 4p": {"electrons_per_atom": 2.5, "centre_eV": -3.45, "lower_mark_eV": -5.6, "upper_mark_eV": -1.3}}, "states_at_the_fermi_level_per_eV_per_atom": 0.51, "mean_states_per_eV_per_atom_in_ranges_from_the_fermi_level": {"−1.5 to 0 eV": 1.06, "−0.3 to 0 eV": 0.68, "0 to 0.3 eV": 0.53, "0 to 1.5 eV": 1.02}, "shares_at_the_fermi_level_percent": {"Cr 3d": 77, "Ta 5d": 14, "Ga 4p": 1, "the rest": 8}, "states_at_the_fermi_level_per_eV_per_atom_of_its_element": {"Ta 5d": 0.28, "Cr 3d": 0.59, "Ga 4s": 0.02, "Ga 4p": 0.058}}, "ground_state": {"method": "r²SCAN", "program": "our DFT code", "energy_above_hull_meV_per_atom": 193, "magnetic_order": "none"}, "notes_on_the_results": {"notes": ["Within 1.5 eV of the Fermi level the density of states, per eV and atom and averaged over about 0.1 eV, is highest (1.84) at the lower end of that range. Within 1.5 eV of the Fermi level it is lowest (0.47) at +0.10 eV."]}, "run_times": {"this_property": ["Our DFT code, r²SCAN single point with density of states (12 atoms, 405 k-points, 2,304-point k-mesh for the density of states): 50 s on 16 vCPUs (AMD EPYC)."]}}